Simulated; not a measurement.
{"formula": "K2ZnCl4", "space_group": "Pna2_1", "property": "Raman spectrum", "method": {"name": "harmonic modes at Γ, from force constants by displacements in r²SCAN+rVV10, and Born charges and Raman tensors by perturbation theory in r²SCAN, with Placzek's formula for a powder's areas at 532 nm and 300 K, off resonance", "program": "The DFT code, with our own scripts for the modes, their symmetries and their areas", "known_error": "In our tests on 40 insulators, half of 110 measured Raman lines were met within 1.4%, and nine in ten within 7%; none of those crystals had an imaginary mode at Γ."}, "notes": ["Strongest means of largest area. Widths aren't calculated, and a narrow line may stand taller.", "A mode whose frequency is imaginary or zero has no Raman strength.", "Only a few kinds of bond are examined in naming a mode's motion, so it may also stretch others.", "A negative frequency is an imaginary one.", "Stability away from Γ wasn't calculated.", "The remaining notes are on the crystal's structure and ground state.", "The gap of a halide in r²SCAN+rVV10 is typically 25 to 35% too narrow, by our tests."], "caution": "Some of these results are doubtful; see the notes after them.", "values": {"lines_allowed_by_symmetry": 81, "strongest_line_cm-1": null, "strongest_line_percent_of_area": null, "strongest_line_efficiency_1e-9_per_cm_per_sr": null, "total_efficiency_1e-9_per_cm_per_sr": null, "lines": [{"frequency_cm-1": -35, "symmetry": "A2", "area_percent_of_strongest": null, "kinetic_energy_and_motion": "Cl 79%, K 19%; turns ZnCl₄ groups"}, {"frequency_cm-1": -32, "symmetry": "B2", "area_percent_of_strongest": null, "kinetic_energy_and_motion": "Cl 93%; turns ZnCl₄ groups"}, {"frequency_cm-1": -8, "symmetry": "B1", "area_percent_of_strongest": null, "kinetic_energy_and_motion": "Cl 73%, K 27%; turns ZnCl₄ groups"}, {"frequency_cm-1": 8, "symmetry": "A1", "area_percent_of_strongest": null, "kinetic_energy_and_motion": "Cl 78%, K 22%; turns ZnCl₄ groups"}, {"frequency_cm-1": 19, "symmetry": "B2", "area_percent_of_strongest": null, "kinetic_energy_and_motion": "Cl 61%, K 39%; turns ZnCl₄ groups"}, {"frequency_cm-1": 25, "symmetry": "A2", "area_percent_of_strongest": null, "kinetic_energy_and_motion": "K 44%, Cl 44%"}, {"frequency_cm-1": 28, "symmetry": "A1", "area_percent_of_strongest": null, "kinetic_energy_and_motion": "Cl 78%, K 21%; turns ZnCl₄ groups"}, {"frequency_cm-1": 32, "symmetry": "B2", "area_percent_of_strongest": null, "kinetic_energy_and_motion": "Cl 51%, Zn 26%, K 23%; shifts ZnCl₄ groups"}, {"frequency_cm-1": 37, "symmetry": "B1", "area_percent_of_strongest": null, "kinetic_energy_and_motion": "Cl 41%, K 35%, Zn 24%"}, {"frequency_cm-1": 43, "symmetry": "A1", "area_percent_of_strongest": null, "kinetic_energy_and_motion": "Cl 73%, K 16%; turns ZnCl₄ groups"}, {"frequency_cm-1": 50, "symmetry": "B1", "area_percent_of_strongest": null, "kinetic_energy_and_motion": "K 65%, Cl 32%"}, {"frequency_cm-1": 55, "symmetry": "A2", "area_percent_of_strongest": null, "kinetic_energy_and_motion": "K 43%, Cl 43%"}, {"frequency_cm-1": 56, "symmetry": "B2", "area_percent_of_strongest": null, "kinetic_energy_and_motion": "Cl 57%, Zn 38%; shifts ZnCl₄ groups"}, {"frequency_cm-1": 57, "symmetry": "A2", "area_percent_of_strongest": null, "kinetic_energy_and_motion": "Cl 47%, K 41%"}, {"frequency_cm-1": 58, "symmetry": "A1", "area_percent_of_strongest": null, "kinetic_energy_and_motion": "Cl 48%, Zn 38%; shifts ZnCl₄ groups"}, {"frequency_cm-1": 62, "symmetry": "B1", "area_percent_of_strongest": null, "kinetic_energy_and_motion": "Cl 79%"}, {"frequency_cm-1": 63, "symmetry": "A2", "area_percent_of_strongest": null, "kinetic_energy_and_motion": "Cl 46%, Zn 39%, K 15%; shifts ZnCl₄ groups"}, {"frequency_cm-1": 64, "symmetry": "A1", "area_percent_of_strongest": null, "kinetic_energy_and_motion": "K 79%, Cl 17%"}, {"frequency_cm-1": 66, "symmetry": "A1", "area_percent_of_strongest": null, "kinetic_energy_and_motion": "K 70%, Cl 25%"}, {"frequency_cm-1": 67, "symmetry": "B2", "area_percent_of_strongest": null, "kinetic_energy_and_motion": "K 69%, Cl 26%"}, {"frequency_cm-1": 68, "symmetry": "A2", "area_percent_of_strongest": null, "kinetic_energy_and_motion": "Cl 67%, K 31%"}, {"frequency_cm-1": 74, "symmetry": "A2", "area_percent_of_strongest": null, "kinetic_energy_and_motion": "K 59%, Zn 22%, Cl 18%"}, {"frequency_cm-1": 75, "symmetry": "B2", "area_percent_of_strongest": null, "kinetic_energy_and_motion": "K 83%, Cl 16%"}, {"frequency_cm-1": 76, "symmetry": "B1", "area_percent_of_strongest": null, "kinetic_energy_and_motion": "Cl 75%"}, {"frequency_cm-1": 78, "symmetry": "B1", "area_percent_of_strongest": null, "kinetic_energy_and_motion": "K 61%, Cl 33%"}, {"frequency_cm-1": 79, "symmetry": "A1", "area_percent_of_strongest": null, "kinetic_energy_and_motion": "Cl 46%, K 28%, Zn 25%"}, {"frequency_cm-1": 80, "symmetry": "A2", "area_percent_of_strongest": null, "kinetic_energy_and_motion": "Cl 48%, K 48%"}, {"frequency_cm-1": 80, "symmetry": "B1", "area_percent_of_strongest": null, "kinetic_energy_and_motion": "Zn 38%, K 32%, Cl 30%"}, {"frequency_cm-1": 83, "symmetry": "A2", "area_percent_of_strongest": null, "kinetic_energy_and_motion": "Cl 65%, K 23%; turns ZnCl₄ groups"}, {"frequency_cm-1": 86, "symmetry": "B2", "area_percent_of_strongest": null, "kinetic_energy_and_motion": "K 56%, Cl 44%"}, {"frequency_cm-1": 87, "symmetry": "B1", "area_percent_of_strongest": null, "kinetic_energy_and_motion": "Cl 56%, K 43%"}, {"frequency_cm-1": 88, "symmetry": "A1", "area_percent_of_strongest": null, "kinetic_energy_and_motion": "Cl 53%, K 45%"}, {"frequency_cm-1": 89, "symmetry": "B2", "area_percent_of_strongest": null, "kinetic_energy_and_motion": "Cl 71%, K 21%; turns ZnCl₄ groups"}, {"frequency_cm-1": 93, "symmetry": "A1", "area_percent_of_strongest": null, "kinetic_energy_and_motion": "Cl 55%, K 42%"}, {"frequency_cm-1": 104, "symmetry": "A2", "area_percent_of_strongest": null, "kinetic_energy_and_motion": "Cl 82%; bends ZnCl₄ groups"}, {"frequency_cm-1": 104, "symmetry": "A1", "area_percent_of_strongest": null, "kinetic_energy_and_motion": "Cl 93%; bends ZnCl₄ groups"}, {"frequency_cm-1": 106, "symmetry": "B1", "area_percent_of_strongest": null, "kinetic_energy_and_motion": "K 57%, Cl 36%"}, {"frequency_cm-1": 108, "symmetry": "A2", "area_percent_of_strongest": null, "kinetic_energy_and_motion": "Cl 59%, K 37%; bends ZnCl₄ groups"}, {"frequency_cm-1": 110, "symmetry": "B1", "area_percent_of_strongest": null, "kinetic_energy_and_motion": "Cl 92%; bends ZnCl₄ groups"}, {"frequency_cm-1": 112, "symmetry": "A1", "area_percent_of_strongest": null, "kinetic_energy_and_motion": "K 80%"}, {"frequency_cm-1": 112, "symmetry": "B1", "area_percent_of_strongest": null, "kinetic_energy_and_motion": "K 53%, Cl 37%"}, {"frequency_cm-1": 115, "symmetry": "B2", "area_percent_of_strongest": null, "kinetic_energy_and_motion": "K 41%, Cl 37%, Zn 21%; bends ZnCl₄ groups"}, {"frequency_cm-1": 117, "symmetry": "B2", "area_percent_of_strongest": null, "kinetic_energy_and_motion": "Cl 89%; bends ZnCl₄ groups"}, {"frequency_cm-1": 120, "symmetry": "A2", "area_percent_of_strongest": null, "kinetic_energy_and_motion": "Cl 64%, Zn 32%; bends ZnCl₄ groups"}, {"frequency_cm-1": 120, "symmetry": "B2", "area_percent_of_strongest": null, "kinetic_energy_and_motion": "K 54%, Cl 43%"}, {"frequency_cm-1": 123, "symmetry": "A1", "area_percent_of_strongest": null, "kinetic_energy_and_motion": "Cl 54%, Zn 36%; bends ZnCl₄ groups"}, {"frequency_cm-1": 125, "symmetry": "A2", "area_percent_of_strongest": null, "kinetic_energy_and_motion": "Cl 69%, K 21%; bends ZnCl₄ groups"}, {"frequency_cm-1": 126, "symmetry": "A1", "area_percent_of_strongest": null, "kinetic_energy_and_motion": "Cl 50%, K 35%, Zn 16%"}, {"frequency_cm-1": 128, "symmetry": "B2", "area_percent_of_strongest": null, "kinetic_energy_and_motion": "Cl 73%, Zn 25%; bends ZnCl₄ groups"}, {"frequency_cm-1": 129, "symmetry": "A2", "area_percent_of_strongest": null, "kinetic_energy_and_motion": "K 58%, Cl 33%"}, {"frequency_cm-1": 129, "symmetry": "B2", "area_percent_of_strongest": null, "kinetic_energy_and_motion": "Cl 50%, Zn 32%, K 18%; bends ZnCl₄ groups"}, {"frequency_cm-1": 131, "symmetry": "B1", "area_percent_of_strongest": null, "kinetic_energy_and_motion": "Cl 56%, Zn 26%, K 19%; bends ZnCl₄ groups"}, {"frequency_cm-1": 133, "symmetry": "B2", "area_percent_of_strongest": null, "kinetic_energy_and_motion": "K 61%, Cl 38%"}, {"frequency_cm-1": 134, "symmetry": "B1", "area_percent_of_strongest": null, "kinetic_energy_and_motion": "Cl 78%, K 18%; bends ZnCl₄ groups"}, {"frequency_cm-1": 136, "symmetry": "B1", "area_percent_of_strongest": null, "kinetic_energy_and_motion": "K 69%, Cl 17%"}, {"frequency_cm-1": 137, "symmetry": "A2", "area_percent_of_strongest": null, "kinetic_energy_and_motion": "K 76%, Cl 23%"}, {"frequency_cm-1": 140, "symmetry": "A1", "area_percent_of_strongest": null, "kinetic_energy_and_motion": "K 48%, Cl 43%"}, {"frequency_cm-1": 142, "symmetry": "B2", "area_percent_of_strongest": null, "kinetic_energy_and_motion": "Cl 61%, K 35%; bends ZnCl₄ groups"}, {"frequency_cm-1": 149, "symmetry": "B1", "area_percent_of_strongest": null, "kinetic_energy_and_motion": "Cl 54%, K 35%; bends ZnCl₄ groups"}, {"frequency_cm-1": 151, "symmetry": "A1", "area_percent_of_strongest": null, "kinetic_energy_and_motion": "Cl 54%, K 44%"}, {"frequency_cm-1": 157, "symmetry": "A2", "area_percent_of_strongest": null, "kinetic_energy_and_motion": "Cl 52%, K 40%; bends ZnCl₄ groups"}, {"frequency_cm-1": 158, "symmetry": "A1", "area_percent_of_strongest": null, "kinetic_energy_and_motion": "Cl 69%, Zn 20%; bends ZnCl₄ groups"}, {"frequency_cm-1": 162, "symmetry": "A2", "area_percent_of_strongest": null, "kinetic_energy_and_motion": "Cl 59%, K 25%, Zn 16%; bends ZnCl₄ groups"}, {"frequency_cm-1": 163, "symmetry": "B1", "area_percent_of_strongest": null, "kinetic_energy_and_motion": "Cl 60%, K 31%; bends ZnCl₄ groups"}, {"frequency_cm-1": 165, "symmetry": "B2", "area_percent_of_strongest": null, "kinetic_energy_and_motion": "K 50%, Cl 39%"}, {"frequency_cm-1": 281, "symmetry": "A1", "area_percent_of_strongest": null, "kinetic_energy_and_motion": "Cl 71%, Zn 28%; stretches Zn–Cl antisymmetrically"}, {"frequency_cm-1": 288, "symmetry": "A2", "area_percent_of_strongest": null, "kinetic_energy_and_motion": "Cl 73%, Zn 27%; stretches Zn–Cl antisymmetrically"}, {"frequency_cm-1": 288, "symmetry": "B2", "area_percent_of_strongest": null, "kinetic_energy_and_motion": "Cl 75%, Zn 25%; stretches Zn–Cl antisymmetrically"}, {"frequency_cm-1": 292, "symmetry": "B2", "area_percent_of_strongest": null, "kinetic_energy_and_motion": "Cl 68%, Zn 32%; stretches Zn–Cl antisymmetrically"}, {"frequency_cm-1": 292, "symmetry": "A2", "area_percent_of_strongest": null, "kinetic_energy_and_motion": "Cl 68%, Zn 32%; stretches Zn–Cl antisymmetrically"}, {"frequency_cm-1": 292, "symmetry": "B1", "area_percent_of_strongest": null, "kinetic_energy_and_motion": "Cl 67%, Zn 32%; stretches Zn–Cl antisymmetrically"}, {"frequency_cm-1": 293, "symmetry": "A1", "area_percent_of_strongest": null, "kinetic_energy_and_motion": "Cl 68%, Zn 32%; stretches Zn–Cl antisymmetrically"}, {"frequency_cm-1": 298, "symmetry": "B1", "area_percent_of_strongest": null, "kinetic_energy_and_motion": "Cl 91%; stretches Zn–Cl"}, {"frequency_cm-1": 304, "symmetry": "A1", "area_percent_of_strongest": null, "kinetic_energy_and_motion": "Cl 93%; stretches Zn–Cl"}, {"frequency_cm-1": 304, "symmetry": "A2", "area_percent_of_strongest": null, "kinetic_energy_and_motion": "Cl 93%; stretches Zn–Cl"}, {"frequency_cm-1": 308, "symmetry": "B2", "area_percent_of_strongest": null, "kinetic_energy_and_motion": "Cl 95%; stretches Zn–Cl"}, {"frequency_cm-1": 312, "symmetry": "B1", "area_percent_of_strongest": null, "kinetic_energy_and_motion": "Cl 73%, Zn 27%; stretches Zn–Cl antisymmetrically"}, {"frequency_cm-1": 322, "symmetry": "B1", "area_percent_of_strongest": null, "kinetic_energy_and_motion": "Cl 70%, Zn 29%; stretches Zn–Cl antisymmetrically"}, {"frequency_cm-1": 324, "symmetry": "A1", "area_percent_of_strongest": null, "kinetic_energy_and_motion": "Cl 70%, Zn 30%; stretches Zn–Cl antisymmetrically"}, {"frequency_cm-1": 325, "symmetry": "B2", "area_percent_of_strongest": null, "kinetic_energy_and_motion": "Cl 65%, Zn 34%; stretches Zn–Cl antisymmetrically"}, {"frequency_cm-1": 327, "symmetry": "A2", "area_percent_of_strongest": null, "kinetic_energy_and_motion": "Cl 67%, Zn 32%; stretches Zn–Cl antisymmetrically"}], "optical_modes_by_where_symmetry_allows_them": {"Raman": "21A2", "Raman and infrared": "20A1 + 20B1 + 20B2"}, "mean_electronic_permittivity": 2.53}, "structure": {"cell": {"a": 8.83, "b": 12.405, "c": 7.012}, "sites": [["K", "4a", 0.0192, 0.1787, 0], ["K", "4a", 0.1156, 0.4304, 0.4989], ["Zn", "4a", 0.2162, 0.0746, 0.4978], ["Cl", "4a", 0.0362, 0.9205, 0.9932], ["Cl", "4a", 0.1766, 0.6534, 0.7417], ["Cl", "4a", 0.1861, 0.4051, 0.9982], ["Cl", "4a", 0.1785, 0.6542, 0.2541]], "relaxed_in": "r²SCAN+rVV10", "starting_structure": "a calculated one from the Materials Project"}, "ground_state": {"method": "r²SCAN+rVV10", "program": "dft", "energy_above_hull_meV_per_atom": 8, "magnetic_order": "none"}, "notes_on_the_results": {"notes": ["Its lines under 50 cm⁻¹ aren't counted among the strongest, in the shares or in the efficiencies. They lie close to the laser's own line, and their areas go nearly as the inverse square of an unsure frequency. As calculated, and in percent of the strongest line above 50 cm⁻¹, those areas are 2 at 8, 17 at 19, under 1 at 25, under 1 at 28, under 1 at 32, 10 at 37, under 1 at 43 and under 1 at 50 cm⁻¹.", "By the unsettled areas, the line of largest area above 50 cm⁻¹, at 304 cm⁻¹ and of symmetry A1, has an efficiency of 36.5 × 10⁻⁹ per cm and steradian, and 23% of the area of all the transverse lines above 50 cm⁻¹. Together, they have 161 × 10⁻⁹ per cm and steradian.", "No strongest line or area counts as a value, since the structure is unstable as calculated.", "In the vibration at 304 cm⁻¹, with the largest move of an atom taken as 0.1 Å, the first-order changes of length include +0.01 to +0.12 Å for Zn–Cl (2.23 to 2.27 Å long, and changing most at 2.23) and −0.11 to +0.02 Å for K–Cl (3.08 to 3.58 Å long, and changing most at 3.08).", "For the three strongest lines above 50 cm⁻¹ by the unsettled areas, the sites with at least 15% of the kinetic energy are: Cl1 (55%) and Cl2 (18%) in the A1 line at 304 cm⁻¹; Cl4 (48%) and Cl2 (25%) in the B1 line at 110 cm⁻¹; Cl3 (31%), Zn (20%), Cl2 (16%) and Cl4 (15%) in the A1 line at 158 cm⁻¹. An element's sites are numbered in the structure's order.", "An imaginary frequency means that in r²SCAN+rVV10 the crystal would distort along that vibration. Moving the atoms along the vibration at 35i cm⁻¹ would lower the space group to P2_1.", "Polar modes are given at their transverse frequencies, with only the Raman area that is scattered within about 15 cm⁻¹ of those. Their longitudinal and oblique waves scatter at other frequencies, up to 342 cm⁻¹, and are left out of the lines, the total and the shares.", "The remaining notes are on the crystal's structure and ground state.", "The crystal's structure is within 0.1 Å of space group Pnma.", "The crystal lies 8 meV per atom above another structure of this formula, in space group Pna2_1."]}, "run_times": {"this_property": ["r²SCAN+rVV10 finite-difference Γ-point phonons with their ground state (28 atoms, 18 k-points): 4.5 min on 16 vCPUs (Intel Xeon).", "r²SCAN DFPT permittivity and Born charges with their ground state (28 atoms, 18 k-points, further k-points of its own for the field's response): 54 s on 16 vCPUs (Intel Xeon).", "r²SCAN DFPT Raman tensors and χ⁽²⁾ with their ground state (28 atoms, 4 k-points, 24-point k-mesh for the density and further k-points of its own for the field's response): 5.0 min on 16 vCPUs (Intel Xeon).", "Together these used 2.8 vCPU-hours."]}}